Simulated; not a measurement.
{"formula": "Mg3Co3Si8", "space_group": "F-43m", "property": "plasma frequency and Fermi velocity", "method": {"name": "r²SCAN", "program": "The DFT code and BoltzTraP2 26.3.1", "known_error": "In our tests on 28 metals, its plasma frequencies missed the measured ones by 13% in the median and were mostly too high, most of all in the magnets Fe and FeSn, at 1.7 and 2.6 times the measured."}, "notes": ["BoltzTraP2 interpolated the bands from 145 irreducible k-points. The sums over the Fermi surface are at 300 K, without spin–orbit coupling. The plasma frequency is Drude's, unscreened. All electrons are taken to have one mean free path λ, which isn't calculated. Correlations that make electrons heavier are left out.", "The remaining notes are on the crystal's structure and ground state.", "r²SCAN puts the magnetic metals Cr, Fe and Co too low in energy beside many of their compounds, so one that has been made can seem unstable, most of all where that element is among its competing phases."], "structure": {"cell": {"a": 11.716}, "sites": [["Mg", "4a", 0, 0, 0], ["Mg", "4c", 0.25, 0.25, 0.25], ["Mg", "16e", 0.6475, 0.6475, 0.6475], ["Co", "24f", 0.2536, 0, 0], ["Si", "16e", 0.4247, 0.4247, 0.4247], ["Si", "48h", 0.1766, 0.1766, 0.021]], "relaxed_in": "r²SCAN", "starting_structure": "a guess, made by putting other elements into another crystal's structure, and relaxing or resizing it with learned potentials"}, "values": {"plasma_frequency_eV": 2.2, "rms_fermi_velocity_1e5_m_per_s": 2.56, "resistivity_times_mean_free_path_1e-16_ohm_m2": 28.3}, "ground_state": {"method": "r²SCAN", "program": "dft", "energy_above_hull_meV_per_atom": 96, "magnetic_order": "none"}, "notes_on_the_results": {"notes": ["On their own k-mesh, these sums have 0.41 states per eV and atom at the Fermi level.", "The remaining notes are on the crystal's structure and ground state.", "The ground state's Fermi level lies about 0.5 eV below a gap of about 0.3 eV, with 2 holes between them for every 28 atoms."]}, "run_times": {"this_property": ["r²SCAN single point with band energies, 7 runs (28 atoms, 5×5×5 k-mesh): from 12 s (bands at 29 k-points) to 1.9 min (bands at 320 k-points) on 16 vCPUs, summing to 6.6 min.", "BoltzTraP2, band interpolation and Boltzmann transport, 4 runs (28 atoms, 7 bands): from 2 s (16 irreducible k-points) to 3 s (145 irreducible k-points) on 4 vCPUs (AMD EPYC), summing to 10 s.", "Together these used 1.8 vCPU-hours."]}}